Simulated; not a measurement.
{"formula": "CaMgSn", "space_group": "P4/nmm", "property": "lattice thermal conductivity", "of": {"temperature_K": 600}, "method": {"name": "the phonons' Boltzmann equation with three-phonon, four-phonon and isotope scattering but none by electrons, and wave-like tunnelling between branches, on forces from r²SCAN", "program": "The DFT code, phono3py 4.13 and FourPhonon 1.3, with our own scripts for the force constants", "known_error": "In our test of r²SCAN near 300 K on 44 crystals that are bonded in three dimensions, it lay typically 13% above single crystals' measured values and 50% above polycrystals', and one in ten was off by a factor of 2. None of those was a metal or a magnet, or held hydrogen."}, "notes": ["The crystal is taken as perfectly ordered, and any mixing of its elements on one kind of site, as in a solid solution, would usually lower the conductivity, and greatly if their masses differ widely.", "The conductivity is a mean over directions, for the perfect lattice as it is at 0 K, whether or not that survives to this temperature.", "The force constants were fitted to the forces in 108 randomly displaced supercells, without the long-range forces of Born charges, for which the crystal's gap in r²SCAN is too narrow.", "The strongest bonds set the cubic forces' share, which says little of a loosely held atom.", "The carriers' medians are weighted by the heat that each mode carries, and that of the free path needn't be the product of the other two. These medians follow whichever modes still carry the heat, so more scattering can raise them.", "Branches are counted from the lowest at each wavevector.", "The phonons' mesh has 2,025 wavevectors, and a listed mode's share of the heat is that of all its equivalent wavevectors together. The modes nearest Γ also stand for the longer waves that the mesh misses, so their shares, and those of the lowest frequencies, depend on the mesh.", "Tunnelling between branches is in the conductivity, and is left out of the shares of the heat and of the medians.", "As calculated, the crystal has no gap, or one of under 0.1 eV. Heat that electrons carry, which is most of a good metal's, is left out, and so is their scattering of phonons.", "The heat capacity and the diffusivity too are the vibrations' alone.", "Wavevectors q are in the reciprocal axes of the conventional cell.", "The values leave out spin–orbit coupling."], "caution": "The crystal's structure or ground state is in some doubt; see the notes after the results.", "structure": {"origin_choice": 2, "cell": {"a": 4.624, "c": 7.708}, "sites": [["Ca", "2c", 0.25, 0.25, 0.3399], ["Mg", "2a", 0.75, 0.25, 0], ["Sn", "2c", 0.25, 0.25, 0.761]], "relaxed_in": "r²SCAN", "starting_structure": "a calculated one from the Alexandria database"}, "values": {"conductivity_W_per_m_K": 2.1, "conductivity_by_axis_W_per_m_K": {"a": 2.3, "b": 2.3, "c": 1.8}, "isotopically_pure_conductivity_W_per_m_K": 2.2, "conductivity_in_100_nm_grains_W_per_m_K": 1.7, "conductivity_by_axis_within_one_100_nm_grain_W_per_m_K": {"a": 1.8, "b": 1.8, "c": 1.3}, "frequency_below_which_heat_is_carried_in_100_nm_grains_cm-1": {"50%": 67, "90%": 183}, "percent_of_heat_by_the_lowest_three_branches_in_100_nm_grains": 72, "lattice_thermal_diffusivity_mm2_per_s": 1.4, "isochoric_heat_capacity_MJ_per_m3_K": 1.49, "heat_carriers": {"median_free_path_nm": 12, "median_speed_km_per_s": 2.3, "median_lifetime_ps": 5.6, "percent_of_heat_capacity_that_carries_half_the_heat": 2.0}, "frequency_below_which_heat_is_carried_cm-1": {"50%": 60, "90%": 157}, "percent_of_heat_by_frequency_cm-1": {"0 to 25": 18, "25 to 50": 22, "50 to 75": 28, "75 to 100": 16, "100 to 125": 3, "125 to 150": 2, "150 to 175": 2, "175 to 200": 2, "200 to 225": 4, "over 225": 3}, "percent_of_heat_by_branch": {"1": 21, "2": 26, "3": 30, "4": 3, "5": 3, "6": 2, "7 to 18": 14}, "modes_that_carry_the_most_heat": [{"branch": 3, "at": "q = (1/15, 0, 0)", "equivalent_wavevectors": 4, "frequency_cm-1": 23, "speed_km_per_s": 4.7, "lifetime_ps": 44, "percent_of_heat": 4.5}, {"branch": 3, "at": "q = (1/15, 0, 1/9)", "equivalent_wavevectors": 8, "frequency_cm-1": 32, "speed_km_per_s": 4.5, "lifetime_ps": 17, "percent_of_heat": 2.8}, {"branch": 1, "at": "q = (1/15, 0, 1/9)", "equivalent_wavevectors": 8, "frequency_cm-1": 18, "speed_km_per_s": 2.7, "lifetime_ps": 42, "percent_of_heat": 2.3}, {"branch": 3, "at": "q = (0, 0, 1/9)", "equivalent_wavevectors": 2, "frequency_cm-1": 22, "speed_km_per_s": 4.5, "lifetime_ps": 46, "percent_of_heat": 2.1}, {"branch": 2, "at": "q = (1/15, 1/15, 0)", "equivalent_wavevectors": 4, "frequency_cm-1": 21, "speed_km_per_s": 3.0, "lifetime_ps": 50, "percent_of_heat": 1.8}, {"branch": 2, "at": "q = (1/15, 0, 0)", "equivalent_wavevectors": 4, "frequency_cm-1": 14, "speed_km_per_s": 2.8, "lifetime_ps": 48, "percent_of_heat": 1.8}, {"branch": 2, "at": "q = (1/15, 1/15, 1/9)", "equivalent_wavevectors": 8, "frequency_cm-1": 25, "speed_km_per_s": 3.0, "lifetime_ps": 26, "percent_of_heat": 1.6}, {"branch": 3, "at": "q = (2/15, 1/15, 1/9)", "equivalent_wavevectors": 16, "frequency_cm-1": 53, "speed_km_per_s": 4.0, "lifetime_ps": 8.1, "percent_of_heat": 1.6}], "heat_capacity_weighted_anharmonic_linewidth_percent_of_frequency": 2.9, "cubic_forces_at_classical_thermal_displacements_percent_of_harmonic": 26, "four_phonon_percent_of_heat_carrying_phonons_scattering": 13, "tunnelling_percent_of_conductivity": 4}, "ground_state": {"method": "r²SCAN", "program": "dft", "energy_above_hull_meV_per_atom": 24, "magnetic_order": "none"}, "notes_on_the_results": {"notes": ["The conductivity would be 17% higher without four-phonon scattering, and 1% lower in the relaxation-time approximation.", "Our own correction for the longest sound waves, which phono3py's mesh samples poorly, gives 9% of the conductivity.", "The grains' walls are taken to scatter every phonon. The conductivity in grains includes 0.09 W/(m K) of tunnelling, which was calculated again with the walls' scattering added to the modes' widths. The values by axis within one grain include tunnelling.", "Tunnelling isn't calculated again for the mean values without four-phonon scattering and with one isotope of each element, but is held at 0.09 W/(m K).", "By the fitted force constants, the lowest optical mode at Γ is 79 cm⁻¹, moving the atoms mostly perpendicular to c, with 89% of its kinetic energy on Sn and 10% on Ca; and the lowest mode of the waves that double the cell, at Z, is 43 cm⁻¹, moving the atoms mostly perpendicular to c, with 73% of its kinetic energy on Sn, 15% on Mg and 12% on Ca. A mode can be low because its atoms are heavy, so these shares needn't show which atom is held most loosely.", "A separate calculation of its harmonic spectrum, by frozen waves, found no imaginary mode at its own wavevectors.", "The remaining notes are on the crystal's structure and ground state.", "The crystal lies 24 meV per atom above another structure of this formula, a measured one (COD 1539684) in space group Pnma.", "In r²SCAN, a gap as narrow as this crystal's is often half the real one, or less.", "Spin–orbit coupling takes the ground state's density of states at the Fermi level from 0.00 to 0.03 per eV per atom."]}, "run_times": {"this_property": ["Drawing of randomly displaced supercells: 1 s on 4 vCPUs (AMD EPYC).", "r²SCAN single point, 112 runs: from 5 s (18 atoms, 36 k-points) to 73 s (30 atoms, 4×4×4 k-mesh) on 16 vCPUs, summing to 36 min.", "phono3py and FourPhonon, phonon Boltzmann transport with three-phonon scattering and randomly sampled four-phonon processes, after a fit of force constants to given forces (6 atoms, 2,025 three-phonon q-points): 3.4 min on 16 vCPUs (Intel Xeon).", "Together these used 11 vCPU-hours."]}}